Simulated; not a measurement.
{"formula": "BiRu2O6", "space_group": "P-31m", "property": "surface energy and band edges", "of": {"face": "(1 0 -1 1)", "termination": "O, with O at 0.23 Å and Ru at 0.61 Å beneath it as cut"}, "method": {"name": "r²SCAN on a slab", "program": "dft", "known_error": "Magnets with a gap are untested, and on ten faces of other crystals ionisation energies were on average 0.8 eV too low in r²SCAN and 0.4 eV off in HSE06, and up to 1.7 and 1.1 too low."}, "notes": ["Those differ slightly, which adds to the error of any difference between the runs, and can by itself fail a check.", "The slab was started in the crystal's magnetic order, and no other was tried at the face.", "The band edges given are the crystal's own.", "The surface stress is rough: in our test on one face of a metal, it went from 0.8 to 1.9 N/m with the mesh and the thickness.", "The moments are sizes, for each element's outermost atoms, however deep those lie. Each is within a sphere whose radius is about 0.4 of its atom's shortest bond, so a change in that bond at the face changes the value by that alone.", "The cut breaks 5.8 Bi–O (2.35 Å) and 5.8 Ru–O (1.97 Å) bonds per nm², for the two new faces together.", "The slab's atoms weren't shaken in DFT, so any distortion that orders the orbitals at the face may have been missed. In our tests with a U on six faces whose ions have a choice of orbitals, shaking lowered two surface energies, by 12 and 23%.", "The slab is bare and stoichiometric. A learned potential (PET-OMat) chose its cut and starting positions, from which r²SCAN relaxed it, with its middle held. A reconstruction may have been missed.", "The remaining notes are on the crystal's structure and ground state.", "The ground state's two gaps alone don't show whether spin–orbit coupling has inverted the bands.", "The magnetic orders were compared without spin–orbit coupling, which is strong on Ru, and can change which is lowest.", "r²SCAN can choose the wrong magnetic order, or give one to a crystal that really has none."], "caution": "Some of these results are doubtful; see the notes after them.", "structure": {"cell": {"a": 5.198, "c": 4.924}, "sites": [["Bi", "1a", 0, 0, 0], ["Ru", "2d", "1/3", "2/3", 0.5], ["O", "6k", 0.3643, 0, 0.2838]], "relaxed_in": "r²SCAN", "starting_structure": "a calculated one from the Alexandria database", "slab": {"atoms": 108, "thickness_A": 19.9, "surface_cell": {"a": 5.2, "b": 13.34, "gamma": 90.0}}}, "values": {"surface_energy_J_per_m2": 0.85, "ionisation_energy_eV": 5.93, "electron_affinity_eV": 5.73, "work_function_eV": 5.71, "gap_at_face_eV": 0.0, "tensile_surface_stress_averaged_over_directions_N_per_m": 0.0, "outer_atoms_move_out_from_slab_middle_A": {"O": -0.12}, "moment_within_spheres_of_topmost_atoms_μB": {"Ru": 0.39}, "their_moment_within_spheres_in_the_crystal_μB": {"Ru": 1.29}}, "ground_state": {"method": "r²SCAN", "program": "dft", "energy_above_hull_meV_per_atom": 28, "magnetic_order": "antiferromagnetic"}, "notes_on_the_results": {"notes": ["The slab has no gap. That may be because its faces have states of their own, but also because its d or f electrons have filled other orbitals than in the crystal, so all its values are doubtful.", "A calculation of the band edges in HSE06 failed, since the slab's spins changed in one of its runs.", "The values leave out spin–orbit coupling, which takes the crystal's gap from 0.20 to 0.12 eV, and can move both band edges. If it inverts the bands, the real face may have states that cross the gap.", "The remaining notes are on the crystal's structure and ground state.", "Without a U, the gap in r²SCAN of a compound with moments on an open d shell can be several times too narrow."]}, "run_times": {"this_property": ["The learned potential PET-OMat, first guess at the structure, which DFT may not use (18 atoms): 8 s on 4 vCPUs (AMD EPYC).", "The learned potential PET-OMat, screening and relaxations of candidate slabs, 4 runs: from 1.7 min (at most 96 atoms, 1 face) to 5.3 min (at most 200 atoms, 4 faces) on 16 vCPUs, summing to 14 min.", "r²SCAN single point, 3 runs (spin-polarised): from 25 s (18 atoms, 144 k-points) to 3.7 min (72 atoms, 8 k-points, cell with vacuum) on 4 vCPUs, summing to 5.6 min.", "r²SCAN single point (54 atoms, 121 k-points, spin-polarised, cell with vacuum): 7 s on one H100 GPU.", "r²SCAN single point, 10 runs (spin-polarised): from 39 s (36 atoms, 16 k-points, cell with vacuum) to 11 min (108 atoms, 55 k-points, cell with vacuum) on 16 vCPUs, summing to 47 min.", "r²SCAN single point (18 atoms, 847 k-points, spin-polarised): 25 s on 16 vCPUs (AMD EPYC).", "r²SCAN single point, 4 runs (spin-polarised): from 59 s (18 atoms, 198 k-points) to 2.8 min (36 atoms, 121 k-points, cell with vacuum) on 4 vCPUs (Intel Xeon 6975P-C), summing to 7.3 min.", "r²SCAN single point (72 atoms, 24 k-points, spin-polarised, cell with vacuum): 8 s on one H100 GPU.", "r²SCAN relaxation in a fixed cell (36 atoms, 25 k-points, spin-polarised, cell with vacuum, 7 steps): 6 s on one H100 GPU.", "r²SCAN relaxation in a fixed cell, 2 runs (spin-polarised, cell with vacuum): 41 s (36 atoms, 49 k-points, 3 steps) and 3.7 min (72 atoms, 15 k-points, 9 steps) on 16 vCPUs (AMD EPYC).", "r²SCAN relaxation in a fixed cell, 7 runs (spin-polarised, cell with vacuum): from 2.7 min (54 atoms, 49 k-points, 6 steps) to 15 min (144 atoms, 10 k-points, 8 steps) on 16 vCPUs (Intel Xeon), summing to 54 min.", "HSE06 single point with band energies (18 atoms, 48 k-points, bands at 6 k-points, spin-polarised): 59 s on 16 vCPUs (AMD EPYC).", "PBEsol+U single point, 3 runs (18 atoms, 12 k-points, spin-polarised): 9 to 27 s each on 4 vCPUs (AMD EPYC), summing to 52 s.", "PBEsol+U search for the lowest filling of the orbitals (18 atoms, 12 k-points, spin-polarised, light settings): 3.7 min on 4 vCPUs (AMD EPYC).", "PBEsol+U single point, 4 runs (18 atoms, 12 k-points, spin-polarised): 7 to 12 s each on 4 vCPUs (AMD EPYC), summing to 37 s.", "HSE06 single point with band energies, 3 runs (18 atoms, 48 k-points, spin-polarised): from 3.3 min (bands at 6 k-points) to 8.5 min (bands at 21 k-points) on 16 vCPUs, summing to 19 min.", "r²SCAN single point with band energies, 2 runs (18 atoms, bands at 1 k-point, spin-polarised): 12 s (48 k-points) and 13 s (108 k-points) on 4 vCPUs (Intel Xeon 6975P-C).", "r²SCAN single point with band energies, 2 runs (spin-polarised, cell with vacuum): 9.8 min (144 atoms, 12 k-points, bands at 14 k-points) and 15 min (108 atoms, 24 k-points, bands at 18 k-points) on 16 vCPUs (Intel Xeon).", "HSE06 single point, with its SCF unconverged, 2 runs (36 atoms, 16 k-points, spin-polarised, cell with vacuum): 5.3 to 14 min each on 16 vCPUs (Intel Xeon).", "HSE06 single point, 3 runs (spin-polarised, cell with vacuum): from 27 min to 33 min (both of those: 72 atoms, 8 k-points) on 16 vCPUs, summing to 89 min.", "Together these used 74 vCPU-hours and 20 s of an H100.", "These runs were for 4 cuts of its faces together."]}}